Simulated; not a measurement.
{"formula": "Ba6Co6O16F", "space_group": "Cm", "property": "orbital make-up of the electronic states", "method": {"name": "r²SCAN+U (U = 2.3 eV on Co), with Löwdin's projections of the states", "program": "our DFT code", "known_error": "In our tests on eleven compounds of Cr to Ni, VASP's U, which acts on other orbitals than our DFT code's, gave the d states 1 to 9 points more of the valence edge, in one made the lowest empty state another band's, and moved the d states' centre up by up to 0.4 eV and the anion's p down by up to 0.6 in the five where those were compared, while another choice of orbitals often changes a share by 10 to 60% of itself."}, "notes": ["Our DFT code projects the states on free atoms' orbitals, made orthogonal by Löwdin's method, and our own script averages over energy, so counts and shares are approximate.", "A shell's centre is the mean energy of the middle 80% of its filled states, over all its element's atoms, and its marks are the means around their 10% and 90% points. Its count includes its share of the bonds, so a formally empty shell has one too.", "What a shell has below the lowest energy that is counted, as in the 2s bands of N, O and F, is left out, so its count can be short.", "Energies are from the valence-band top, and states are counted down to −12 eV, or −17 for Ba 5p. A shell may have gaps between its marks, so its centre is a mean and needn't be a level. Weight in a distant band can pull a mark far out, and the centre too.", "The U lowers the filled states of the shell that it acts on and raises the empty ones, so these figures depend on its size.", "The shares of the highest filled and the lowest empty state are means over any states that are degenerate with them. Those within 0.3 eV can differ, since a flatter band nearby can outweigh that state.", "The rest of the states lies in shells that aren't named, such as most elements' outer s, or in no orbital, as between the atoms. Most metals' empty p shells aren't projected on, so their neighbours' counts and shares take in part of that weight.", "The empty d shell of Ba is projected on for the shares, and not for the counts.", "The d shell of Ba is wide enough to take in part of the neighbours' states, so its weight in the filled states can be too high.", "These states are calculated without spin–orbit coupling, which would split Ba 5p.", "The remaining notes are on the crystal's structure and ground state.", "In our tests on oxides, the gap in r²SCAN with a U missed measured ones by 0.5 eV on average, and was about as often too wide as too narrow.", "r²SCAN+U can choose the wrong magnetic order, or give one to a crystal that really has none.", "With a U, an order of the d orbitals can distort a crystal far more than it really does."], "caution": "The crystal's structure or ground state is in some doubt; see the notes after the results.", "structure": {"cell": {"a": 9.903, "b": 5.689, "c": 14.287, "beta": 90.98}, "sites": [["Ba", "2a", 0, 0, 0], ["Ba", "2a", 0.001, 0, 0.678], ["Ba", "2a", 0.0016, 0, 0.3742], ["Ba", "2a", 0.3205, 0, 0.1887], ["Ba", "2a", 0.6649, 0, 0.5333], ["Ba", "2a", 0.6692, 0, 0.8343], ["Co", "2a", 0.3285, 0, 0.6005], ["Co", "2a", 0.331, 0, 0.944], ["Co", "2a", 0.3338, 0, 0.4284], ["Co", "2a", 0.335, 0, 0.7714], ["Co", "2a", 0.668, 0, 0.0675], ["Co", "2a", 0.6725, 0, 0.2997], ["O", "2a", 0.1708, 0, 0.532], ["O", "2a", 0.1889, 0, 0.8544], ["O", "2a", 0.4818, 0, 0.6869], ["O", "2a", 0.4926, 0, 0.0315], ["O", "2a", 0.5044, 0, 0.3401], ["O", "2a", 0.7413, 0, 0.1823], ["O", "4b", 0.252, 0.2378, 0.013], ["O", "4b", 0.2534, 0.2347, 0.3522], ["O", "4b", 0.2621, 0.2209, 0.6889], ["O", "4b", 0.4024, 0.2194, 0.5189], ["O", "4b", 0.4075, 0.2138, 0.8581], ["F", "2a", 0.0553, 0, 0.1845]], "relaxed_in": "r²SCAN+U (U = 2.3 eV on Co)", "starting_structure": "a calculated one from the Materials Project"}, "values": {"filled_shells": {"Ba 5p": {"electrons_per_atom": 5.9, "centre_eV": -11.18, "lower_mark_eV": -11.5, "upper_mark_eV": -10.1}, "Co 3d": {"electrons_per_atom": 6.9, "centre_eV": -4.04, "lower_mark_eV": -6.6, "upper_mark_eV": -1.0}, "O 2p": {"electrons_per_atom": 5.1, "centre_eV": -2.81, "lower_mark_eV": -5.6, "upper_mark_eV": -0.9}, "F 2p": {"electrons_per_atom": 5.8, "centre_eV": -3.32, "lower_mark_eV": -3.8, "upper_mark_eV": -2.9}}, "shares_within_0.3_eV_of_the_valence_band_top_percent": {"O 2p": 57, "Co 3d": 37, "Ba 5d": 2, "the rest": 3}, "shares_within_0.3_eV_of_the_conduction_band_bottom_percent": {"Co 3d": 69, "O 2p": 26, "Ba 5d": 2, "the rest": 3}, "shares_of_the_highest_filled_state_percent": {"O 2p": 53, "Co 3d": 43, "Ba 5d": 2, "the rest": 2}, "shares_of_the_lowest_empty_state_percent": {"Co 3d": 64, "O 2p": 29, "Ba 5d": 3, "the rest": 4}}, "ground_state": {"method": "r²SCAN+U", "program": "our DFT code", "energy_above_hull_meV_per_atom": 13, "magnetic_order": "antiferromagnetic", "kind_of_order_is_decided_in_this_method": false}, "notes_on_the_results": {"notes": ["The highest energy at which Ba 5p holds most of the states is −10.78 eV, and the next band begins 3.55 eV above that.", "The remaining notes are on the crystal's structure and ground state.", "The crystal's relaxation began in space group Amm2 with 29 atoms in the primitive cell, and didn't keep that symmetry.", "Started from a learned potential's guess instead, DFT relaxes the crystal into another form, with space group Cm and 13.76 Å³ per atom, which is 7 meV per atom lower, and which the energy above the hull doesn't count.", "The electrons with a U may settle in several states, and this is the lowest that a search found in this cell."]}, "run_times": {"this_property": ["Our DFT code, r²SCAN+U single point with density of states, 2 runs (58 atoms, 45 k-points, 240-point k-mesh for the density of states, spin-polarised): 35 to 45 min each on 16 vCPUs (Intel Xeon).", "Of these, the runs added for the analysis of the shells (methods run: r²SCAN+U) used 9.5 vCPU-hours.", "Of these, the runs added for the analysis of the band edges (methods run: r²SCAN+U) used 12 vCPU-hours.", "A calculation may also rest on runs that weren't added for it."]}}